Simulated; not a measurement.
{"film": "CoAl", "face": "CoAl(110)", "precursor": "Co(iPr-dad)2", "co_reactants": ["AlI3", "H2"], "abbreviations": {"iPr-dad": "1,4-diisopropyl-1,4-diazabutadiene, C8H16N2"}, "about": "A calculated cycle of thermal atomic layer deposition (ALD), in growth on one face of the film itself, so it says nothing of nucleation on another material. Its values are calculated, and use a measurement only where they say so. The precursor and the process may never have been tried, and volatility wasn't calculated. * marks an adsorbed species, (g) a gas and (s) a solid. Formulas show which atoms are joined, and no multiple bonds.", "caveat": "In rev-vdW-DF2's tests of this slab with Cl, CO and an adatom, a finer k-mesh than the energies' moved an energy of adsorption by up to 0.02 eV (0.8%), a wider cell (where the site was the same) by 0.006 eV (0.3%), and more held layers by 0.04 eV (1.9%), where the percentages are of those energies' mean size. The clean slab has no moment in rev-vdW-DF2, but r²SCAN+rVV10 has a magnetic state that is 41 meV an atom lower, which isn't used.", "series": ["Thermal ALD on CoAl(110) with AlI3 and then H2, in which the metal's precursor changes", "Thermal ALD on CoAl(110) from Co(iPr-dad)2, in which the co-reactant changes", "Thermal ALD from Co(iPr-dad)2 and AlI3 and then H2, in which the film or its face changes"], "conditions": "Co(iPr-dad)2 at 10 Pa for 2 s, then AlI3 at 100 Pa for 10 s, then H2 at 100 Pa for 10 s, each followed by 5 s in vacuum. Single AlI3 units are in equilibrium with larger molecules, which are taken to land as such units with no barrier.", "method": {"slab": "The slab was cut from the crystal at rev-vdW-DF2's lattice (a = 2.839 Å), and is 6.2 Å thick, with its lowest 50% of atoms held and Al and Co outermost. It's the face that NiAl and RhAl have lowest in rev-vdW-DF2, and its surface energy is 5% above that of CoAl's own lowest, (210), at the middle of the film's range of chemical potentials.", "dft": "Plane-wave PAW DFT in our DFT code. Each adsorbed fragment and each step was calculated alone on a slab about 11 to 14 Å wide. Learned potentials proposed poses and paths, and rev-vdW-DF2 gave the structures and the adsorbates' harmonic vibrations. r²SCAN+rVV10, optB88-vdW and RPBE are single points on those. optB88-vdW is close kin to rev-vdW-DF2, so their agreement shows little. RPBE has no dispersion, and can leave a molecule unbound on those structures, which acts as a false barrier to its landing, so its kinetics means little for bulky precursors. r²SCAN+rVV10 would make this slab a magnet, so for states with a moment it ran without spin, and rev-vdW-DF2's change with spin was added. ", "network": "The steps were listed by rule: the loss of each ligand, the scissions of small fragments, chosen transfers of H and of ligands, and the ways to volatile products. A step outside that list may be faster. A metal complex or silane that any of our cycles doses is taken only in the pose in which it lands, even where a step makes it on the face. Some have a form that is lower by 0.2 to about 2 eV, so such a step can be far too slow. A larger ligand breaks down only by the one or two routes that a rough search with the learned potential PET-MAD found easiest, and takes H in one order. That choice matters: for one Ru precursor, adding other cycles' carbon fragments cut the growth 7 to 600 times, and the precursor's own deposition thousands of times. The co-reactant by itself runs on all this cycle's steps, which depend on the precursor's ligands, so its own deposit, and whether growth counts as self-limited, can differ greatly between cycles on one face.", "rates": "Harmonic transition-state theory, on the adsorbates' own modes less a saddle's lowest, with those under 50 cm⁻¹ raised to that, and ideal gases with their full entropy. There's no tunnelling, and equivalent paths count once. Diffusion and a molecule's landing in its adsorbed state are assumed to have no barrier. An atom joins or leaves a solid, with no barrier, as a bare adatom. On a flat face a lone one usually lies well above the solid, so the last ligand may leave more easily at a real step or island. A metal atom can also do so with one of the face's O, as at a kink, and in a further run with one halogen. Either can give etching, which may or may not be real. Where DFT's layers of a compound film's own elements, or of Al or Zn, gather into islands, atoms also pass straight between those and the solids, which can speed etching as well as growth, though a step's values are a lone adatom's. Other atoms first have to leave theirs.", "simulation": "Our own mean-field rate equations, with 15 sites a nm² and nothing fitted to measurements, ran from the clean face for up to 100 cycles. Residues can go on building up for thousands, so even a growth that isn't marked as still changing may later fall, or stop. By-products never return, one with a metal, Si or B but no C or H leaves no faster than its vapour pressure in that functional allows (where it isn't also a reactant, and the calculated solids and 100 Pa of O2 can make it up; RPBE's is often many powers of ten above the others', and can give false etching), and the face keeps its structure. In a cycle, residues stay on top and block the face, and a solid that their chemical potentials favour is only noted. The precursor was also run by itself, on the steps that all its cycles on this face share, and once more with its metal's carbides, nitrides, oxides and phosphides free to grow and one atomic layer of the film within reach. Any carbon of its own can also become graphite, with no barrier, in a third such run, and in no other. In those three its own O, and its N except on a nitride, are crowded as its other fragments are. No other solid has a surface of its own, so the model can miss the growth of an oxide that ends a real window. The cycles ended sooner only where they repeated exactly, or were very slow to integrate. Any others are marked as still changing if their deposit varied by over 5% plus 0.005 atoms a nm² in the last 30, unless they swing. A swing's mean can depend on the time steps. The metal and each calculated compound of the film's two elements can grow, with no barrier to nucleation or to mixing, though a bare metal atom reaches a compound only through its pure solid, and one atomic layer of the earlier film can react in each cycle, or in the whole of a reactant's run by itself. Many windows rest on that depth. Bare foreign adatoms that are under 1e-20 a site name no solid, unless the face also holds islands of them, or bare carbon chains.", "crowding": "A fragment's binding weakens as in DFT's layers of it, or of one with the same two or more atoms other than H, and steeply beyond the densest, which a small cell can make too sharp for a large ligand. Any other, and NH3, is raised by the layer's spreading pressure times its van der Waals footprint, and if it's volatile by at most its binding. Any attraction in DFT's layers is left out, unless single atoms gather into islands. A gas with a calculated vapour pressure counts as volatile above 1e-4 Pa, a sharp switch that can itself start or stop the growth. Only this cycle's own layers lend their curves, so another cycle on this face may crowd the same fragment differently. A molecule that may lie on top of the layer takes almost no room, so one that evaporates slowly can pile up past a layer. A metal complex's saddle is raised as its reactants are, and any other by the mean of its two sides. There are no hydrogen bonds between unlike species, so NH3 and H2O are hindered too much. In 5678 of our rev-vdW-DF2 calculations of a fragment or a saddle in a layer of another, made after this rule was chosen, the mean rise was 0.52 eV, and 0.80 eV by this rule, whose mean error was 0.50 eV (77% of the rises' mean size). 40% of those layers were of O, CO, Cl or F, and 75% on pure metals. A full layer can jam, since a step's products need their whole size in it, which can give a false lack of growth. Growth can be very sensitive to those sizes: making one residue 7% smaller cut one cycle's a hundredfold, and giving fragments that differ only in H their own sizes, in place of one, moved some onsets by over 200 K, in several functionals alike. The model also assumes that H crowds only H, that bare metal atoms crowd only each other, that a co-reactant's own O, N, halogen, Si, B, Al or Zn species crowd only each other (but for O beside a halide or oxide precursor), and that all the rest crowd each other. In DFT's layers those groups do crowd each other. The assumption stands in for a real layer's defects and for reactions on top of it, so the groups' amounts can add up to more than a real face holds. One further run has a single group. Where a layer was calculated in two cells, and its lone fragment binds more strongly in the wider one than in the narrower, that gain is left out, as is any smaller repulsion."}, "checks_against_measurements": ["This model missed our pass mark against published processes (70% of each outcome right, and temperatures within 50 K, better than guessing their median and 75% in order). So did an earlier version, whose cases guided its changes. It ran at its own doses, on flat faces, and is fitted to no case, but wasn't built blind to any. Growth counted, self-limited or not, at any temperature that the paper tried, unless one foreign solid stayed favoured. The figures are rev-vdW-DF2's. Its new cases are too few for a pass. Of 6 processes that grew the metal, it grew it in 3, but all of those are just old cases with one more dose. In 6 that grew an oxide or a nitride, it grew no metal, but nothing else either. For 7 precursors, its temperatures of decomposition were a mean 219 K from the published ones (42% of the absolute temperature; +162 K with its sign), or 120 K (23%; +40 K) if their carbon can become graphite, against 85 K for guessing their median. Many of the published ones are only upper bounds, and one is disputed. On the old cases, which are no test of the changes, it grew the metal in 19 of the 24 that did (RPBE in 4, and rev-vdW-DF2 in 2 if every adsorbate crowds every other), and wrongly in 3 of the 11 that didn't. It was off by 78 K (16%; +58 K) in 18 lowest reported temperatures of growth, against 47 K for guessing, and by 267 K (50%; +255 K) in 8 of decomposition, or 126 K (24%; +37 K) with graphite, against 86 K. Temperatures outside 50 to 650 °C count as those ends, and without graphite 9 of the 15 precursors didn't decompose below 650 °C. Most of the processes that grew the metal burn the ligands of Ru, Rh or Ir, and none confirms the model's growth from a chloride, or of a silicide or an aluminide.", "Against the tabulated enthalpies of 26 whole reactions of 12 precursors (halides, carbonyls and RuO₄), for each molecule of precursor, the mean absolute error was 1.57 eV (47% of the mean size) in rev-vdW-DF2, 1.59 (47%) in r²SCAN+rVV10, 1.94 (57%) in optB88-vdW and 1.76 (52%) in RPBE. Every one was too far uphill in every method, so the methods' spread doesn't show this error. VASP repeated three of them in all but RPBE, and was a further 0.05 to 0.36 eV uphill (2% to 13% of the error). In rev-vdW-DF2, 93 differences between them of over 0.3 eV (5.1 on average) were 15% off, and 95% had the right sign. So rev-vdW-DF2 missed our pass mark (0.5 eV and 15%). For 3 that burn two precursors' ligands, the mean absolute error was 5.53 eV (8.9% of the mean size) in rev-vdW-DF2, 4.46 (7.1%) in r²SCAN+rVV10, 5.67 (9.1%) in optB88-vdW and 4.88 (7.8%) in RPBE. So rev-vdW-DF2 missed our pass mark (the same).", "Against 15 barriers of small molecules on Ru, Rh, Ir and NiAl, derived from measurements (three are those of functionals that match molecular beams, one of them RPBE), the mean absolute error was 0.41 eV (46% of the mean size) in rev-vdW-DF2, 0.50 (55%) in r²SCAN+rVV10, 0.35 (39%) in optB88-vdW and 0.16 (18%) in RPBE. On average rev-vdW-DF2 put the 7 from the gas 0.56 eV (77%) too low, the 5 splittings on the surface 0.29 eV (31%) too low and the 3 recombinations 0.28 eV (22%) too high. In rev-vdW-DF2, 29 differences between them of over 0.2 eV (0.87 on average) were 58% off, and 86% had the right sign. So rev-vdW-DF2 missed our pass mark (0.2 eV and 25%, with differences under 50% off and 85% right in sign). RPBE met it. Trends between faces are barely tested. No measured case had a halogen, a precursor or a large ligand, or was on Mo or a silicide.", "Against 9 binding energies of H, O and small molecules on Ru, Rh and Ir, derived from measurements, the mean absolute error was 0.33 eV (29% of the mean size) in rev-vdW-DF2, 0.49 (43%) in r²SCAN+rVV10, 0.33 (29%) in optB88-vdW and 0.29 (25%) in RPBE. In rev-vdW-DF2, all of them were too strong. RPBE's error is mostly that of NH₃ and two alkanes, which it binds too weakly or not at all. In rev-vdW-DF2, 7 differences between them of over 0.2 eV (0.61 on average) were 25% off, and 100% had the right sign. So rev-vdW-DF2 missed our pass mark (0.2 eV and 25%, with differences under 50% off and 85% right in sign). Trends between faces are barely tested. No measured case had a halogen, a precursor or a large ligand, or was on Mo or a compound."], "this_network": {"fragments": 81, "steps": {"with a saddle": 109, "with no saddle on their lowest proposed path": 2, "with an estimated top": 2, "dropped, since a fragment of theirs falls apart by itself": 1}, "layers": 15}, "how_steps_are_given": "Each functional's list is the reaction energy and the barrier (electronic, in eV), and log10 of the rate constant per second at 200, 300 and 400 °C. All are for the bare face, and count from reactants that lie apart, so crowding changes them. A rate is the constant times each reactant's coverage, and a landing's is for one site at its dose's pressure. The bonds and the prefactor are rev-vdW-DF2's, and the prefactor goes with the electronic barrier at 300 °C. The lists of fastest steps rank only scissions, chosen transfers and desorption, and not additions or most other reverse steps, which may be faster.", "cycle": {"simulation": "rev-vdW-DF2's at 400 °C", "outcome": "self-limited growth", "its last cycle's balance for each Co atom, to two figures, without traces but with side reactions, which an endless supply of gas can make huge": "Co(iPr-dad)2(g) + 2 AlI3(g) + 5.4 H2(g) → CoAl(s) + 0.96 AlI(g) + 0.22 CH3CHCH2(g) + 2 C2H4(g) + 4 HCN(g) + 2.3 I2(g) + 7.3 CH4(g) + 0.22 I(g)", "doubt": "For its gases to leave at 400 °C, the model's crowding has to weaken their binding: I2's by at least 2.1 eV and I's by at least 1.3 eV. On a real face they may stay, or react in another way.", "route": "One closed route along that cycle's net flows, for one unit of CoAl. Others run beside it, so its net reaction needn't be the balance.", "net": {"reaction": "Co(iPr-dad)2(g) + AlI3(g) + 2 H2(g) → CoAl(s) + 4 C2H4(g) + 4 HCN(g) + 3/2 I2(g) + 4 CH4(g)", "electronic energy, and free energy at 200, 300 and 400 °C with each gas at 1 bar, in eV": {"rev-vdW-DF2": [7.77, -0.12, -1.63, -3.12], "r²SCAN+rVV10": [8.86, 0.98, -0.53, -2.02], "optB88-vdW": [7.68, -0.2, -1.71, -3.2], "RPBE": [4.55, -3.33, -4.84, -6.33]}, "agreement": "The functionals agree on the sign at 300 °C, where they differ by up to 4.31 eV, or 198% of its mean size.", "by_other_methods": {"about": "Enthalpy at 298 K, partly from measurement. The gases and the solid's free atoms are in each method, in Gaussians, with rev-vdW-DF2's vibrations. The atoms condense by their elements' measured enthalpies of sublimation (CRC Handbook, 2000), and a compound forms from its elements in rev-vdW-DF2. It has no spin–orbit coupling, whose lowering of a heavy atom would put deposition further downhill. No rate or simulation uses it. Against the tabulated enthalpies of 12 reductions of gaseous halides and oxides by H₂, the mean absolute error was 0.46 eV (20% of the mean size) in ωB97M-V, 0.55 (23%) in ωB97M(2) and 0.35 (15%) in CCSD(T). So ωB97M-V missed our pass mark (0.5 eV and 15%). On the 26 reactions by which the slabs' methods were checked, the mean absolute error was 0.72 eV (21% of the mean size) in ωB97M-V, 0.85 (25%) in ωB97M(2) and 0.32 (9.4%) in CCSD(T). On the 3 that burn ligands, the mean absolute error was 1.68 eV (2.7% of the mean size) in ωB97M-V, 1.68 (2.7%) in ωB97M(2) and 0.32 (2.1%) in CCSD(T) (on the 1 that gave a value). No scored case had Rh or Ir. The double hybrid ωB97M(2) can break down on Ni and Co complexes: it gives 4.0 eV for Ni(CO)4 → Ni + 4 CO, over twice CCSD(T)'s 1.9. No scored case had Co.", "enthalpy_at_25_°C_eV": {"ωB97M-V": 6.62, "ωB97M(2)": 6.79}}}, "doses": [{"dose": "Co(iPr-dad)2", "sum": "Co(iPr-dad)2(g) + Al* → CoAl(s) + 4 CCC* + 16 H2(g) + 4 CN*", "steps": [{"step": "Co(iPr-dad)2(g) → Co(iPr-dad)2*", "rev-vdW-DF2": [-2.33, 0.0, 3.6, 3.6, 3.6], "r²SCAN+rVV10": [-2.47, 0.0, 3.6, 3.6, 3.6], "optB88-vdW": [-2.32, 0.0, 3.6, 3.6, 3.6], "RPBE": [1.42, 1.42, -21.8, -19.1, -17.1]}, {"step": "Co(iPr-dad)2* → Co(CH3CH(CH3)NCHCHNC(CH3)CH3)(iPr-dad)* + H*", "rev-vdW-DF2": [-1.91, 0.41, 10.1, 10.6, 11.0], "r²SCAN+rVV10": [-1.88, 0.56, 8.5, 9.3, 9.9], "optB88-vdW": [-1.72, 0.46, 9.5, 10.2, 10.6], "RPBE": [-1.75, 0.22, 12.1, 12.3, 12.5], "bonds_at_the_saddle": "C–H 1.57 Å", "log10_prefactor": 14.2}, {"step": "Co(CH3CH(CH3)NCHCHNC(CH3)CH3)(iPr-dad)* → Co(iPr-dad)* + CH3CH(CH3)NCHCHNC(CH3)CH3*", "rev-vdW-DF2": [-0.4, 1.08, 1.9, 3.9, 5.3], "r²SCAN+rVV10": [2.1, 4.1, 5.4], "optB88-vdW": [-0.24, 0.96, 3.2, 4.9, 6.2], "RPBE": [-0.65, 0.57, 7.3, 8.3, 9.1], "bonds_at_the_saddle": "Co–N 2.74 Å", "log10_prefactor": 13.4}, {"step": "Co(iPr-dad)* → Co(CH3CH(CH3)NCHCHNC(CH3)CH3)* + H*", "rev-vdW-DF2": [-0.33, 0.12, 12.5, 12.6, 12.6], "r²SCAN+rVV10": [-0.38, 0.09, 12.7, 12.8, 12.8], "optB88-vdW": [-0.3, 0.15, 12.2, 12.3, 12.4], "RPBE": [-0.41, 0.2, 11.6, 11.8, 12.0], "bonds_at_the_saddle": "C–H 1.57 Å", "log10_prefactor": 13.6}, {"step": "Co(CH3CH(CH3)NCHCHNC(CH3)CH3)* → Co* + CH3CH(CH3)NCHCHNC(CH3)CH3*", "rev-vdW-DF2": [-0.3, 1.08, 1.7, 3.6, 5.0], "r²SCAN+rVV10": [-0.03, -0.5, 1.8, 3.4], "optB88-vdW": [-0.23, 1.02, 2.2, 4.1, 5.4], "RPBE": [-0.1, 1.16, 0.7, 2.8, 4.3], "bonds_at_the_saddle": "Co–N 2.67 Å", "log10_prefactor": 13.1}, {"step": "CH3CH(CH3)NCHCHNC(CH3)CH3* → CH3CH(CH3)NCHCHNC(CH2)CH3* + H*", "times": "2", "rev-vdW-DF2": [-0.7, 0.77, 7.0, 8.2, 9.0], "r²SCAN+rVV10": [-0.87, 0.71, 7.7, 8.8, 9.5], "optB88-vdW": [-0.6, 0.78, 7.0, 8.2, 9.0], "RPBE": [-0.46, 0.8, 6.7, 7.9, 8.8], "bonds_at_the_saddle": "C–H 1.53 Å", "log10_prefactor": 15.0}, {"step": "CH3CH(CH3)NCHCHNC(CH2)CH3* → CH3CH(CH3)NCHCHNC(CH)CH3* + H*", "times": "2", "rev-vdW-DF2": [-0.27, 0.25, 11.5, 11.9, 12.1], "r²SCAN+rVV10": [-0.28, 0.25, 11.6, 11.9, 12.1], "optB88-vdW": [-0.26, 0.28, 11.3, 11.7, 11.9], "RPBE": [-0.26, 0.28, 11.2, 11.6, 11.9], "bonds_at_the_saddle": "C–H 1.67 Å", "log10_prefactor": 14.1}, {"step": "CH3CH(CH3)NCHCHNC(CH)CH3* → CH3CH(CH3)NCCHNC(CH)CH3* + H*", "times": "2", "rev-vdW-DF2": [-0.47, 0.8, 5.8, 7.1, 8.0], "r²SCAN+rVV10": [-0.56, 0.73, 6.5, 7.7, 8.6], "optB88-vdW": [-0.42, 0.81, 5.7, 7.0, 8.0], "RPBE": [-0.47, 0.73, 6.5, 7.7, 8.5], "bonds_at_the_saddle": "C–H 1.46 Å", "log10_prefactor": 14.1}, {"step": "CH3CH(CH3)NCCHNC(CH)CH3* → CH3CH(CH3)NCCHNC(C)CH3* + H*", "times": "2", "rev-vdW-DF2": [-0.05, 0.73, 6.8, 7.9, 8.8], "r²SCAN+rVV10": [-0.08, 0.77, 6.4, 7.6, 8.5], "optB88-vdW": [0.01, 0.76, 6.5, 7.7, 8.5], "RPBE": [0.0, 0.85, 5.5, 6.8, 7.8], "bonds_at_the_saddle": "C–H 1.54 Å", "log10_prefactor": 14.3}, {"step": "CH3CH(CH3)NCCHNC(C)CH3* → CH3CH(CH3)NCCHN* + CH3CC*", "times": "2", "rev-vdW-DF2": [0.05, 0.82, 5.1, 6.6, 7.6], "r²SCAN+rVV10": [-0.24, 0.73, 6.2, 7.5, 8.4], "optB88-vdW": [0.03, 0.85, 4.9, 6.4, 7.5], "RPBE": [-0.12, 0.91, 4.2, 5.9, 7.0], "bonds_at_the_saddle": "C–N 1.79 Å", "log10_prefactor": 13.9}, {"step": "CH3CH(CH3)NCCHN* → CH3C(CH3)NCCHN* + H*", "times": "2", "rev-vdW-DF2": [-0.55, 0.79, 6.1, 7.3, 8.1], "r²SCAN+rVV10": [-0.52, 0.88, 5.2, 6.5, 7.5], "optB88-vdW": [-0.48, 0.81, 5.9, 7.1, 7.9], "RPBE": [-0.5, 1.0, 3.9, 5.5, 6.6], "bonds_at_the_saddle": "C–H 1.45 Å", "log10_prefactor": 14.2}, {"step": "CH3C(CH3)NCCHN* → CH3C(CH2)NCCHN* + H*", "times": "2", "rev-vdW-DF2": [-0.21, 0.87, 5.1, 6.5, 7.4], "r²SCAN+rVV10": [-0.38, 0.82, 5.6, 6.9, 7.7], "optB88-vdW": [-0.04, 0.94, 4.3, 5.8, 6.8], "RPBE": [0.36, 1.17, 1.9, 3.8, 5.1], "bonds_at_the_saddle": "C–H 1.52 Å", "log10_prefactor": 14.1}, {"step": "CH3C(CH2)NCCHN* → CH3C(CH)NCCHN* + H*", "times": "2", "rev-vdW-DF2": [-0.33, 0.25, 11.6, 12.0, 12.2], "r²SCAN+rVV10": [-0.44, 0.24, 11.7, 12.0, 12.2], "optB88-vdW": [-0.32, 0.28, 11.3, 11.7, 12.0], "RPBE": [-0.43, 0.27, 11.3, 11.7, 12.0], "bonds_at_the_saddle": "C–H 1.67 Å", "log10_prefactor": 14.1}, {"step": "CH3C(CH)NCCHN* → CH3C(C)NCCHN* + H*", "times": "2", "rev-vdW-DF2": [-0.3, 0.32, 11.8, 12.3, 12.6], "r²SCAN+rVV10": [-0.19, 10.4, 11.1, 11.6], "optB88-vdW": [-0.28, 0.36, 11.4, 11.9, 12.3], "RPBE": [-0.43, 0.2, 13.0, 13.1, 13.1], "bonds_at_the_saddle": "C–H 1.57 Å", "log10_prefactor": 15.1}, {"step": "CH3C(C)NCCHN* → CH3C(C)NC* + HCN*", "times": "2", "rev-vdW-DF2": [-0.44, 0.8, 3.0, 4.6], "r²SCAN+rVV10": [-0.6, 0.8, 3.1, 4.7], "optB88-vdW": [-0.35, 1.38, -0.2, 2.2, 3.9], "RPBE": [-0.53, 1.17, 2.0, 4.1, 5.5], "bonds_at_the_saddle": "C–C 1.81 Å", "log10_prefactor": 14.3}, {"step": "CH3C(C)NC* → CH3CC* + CN*", "times": "2", "rev-vdW-DF2": [-0.17, 0.79, 4.5, 5.9, 7.0], "r²SCAN+rVV10": [-0.48, 0.59, 6.5, 7.6, 8.4], "optB88-vdW": [-0.21, 0.75, 4.9, 6.3, 7.2], "RPBE": [-0.03, 0.92, 3.1, 4.8, 6.0], "bonds_at_the_saddle": "N–C 1.89 Å", "log10_prefactor": 12.8}, {"step": "CH3CC* → CH2CC* + H*", "times": "4", "rev-vdW-DF2": [0.12, 0.99, 3.4, 4.9, 6.0], "r²SCAN+rVV10": [0.1, 1.0, 3.2, 4.8, 5.9], "optB88-vdW": [0.16, 1.05, 2.7, 4.4, 5.5], "RPBE": [0.19, 1.15, 1.6, 3.5, 4.8], "bonds_at_the_saddle": "C–H 1.59 Å", "log10_prefactor": 13.6}, {"step": "CH2CC* → CHCC* + H*", "times": "4", "rev-vdW-DF2": [0.03, 0.83, 4.7, 6.0, 6.9], "r²SCAN+rVV10": [-0.09, 0.77, 5.3, 6.5, 7.3], "optB88-vdW": [0.1, 0.95, 3.4, 4.9, 6.0], "RPBE": [0.39, 1.12, 1.5, 3.3, 4.6], "bonds_at_the_saddle": "C–H 1.62 Å", "log10_prefactor": 13.2}, {"step": "CHCC* → CCC* + H*", "times": "4", "rev-vdW-DF2": [-0.13, 0.68, 7.2, 8.2, 9.0], "r²SCAN+rVV10": [-0.19, 0.71, 6.8, 7.9, 8.7], "optB88-vdW": [-0.05, 0.75, 6.4, 7.6, 8.5], "RPBE": [-0.15, 0.69, 7.1, 8.1, 8.9], "bonds_at_the_saddle": "C–H 1.68 Å", "log10_prefactor": 14.2}, {"step": "HCN* → CN* + H*", "times": "2", "rev-vdW-DF2": [-0.03, 0.97, 4.6, 6.3, 7.4], "r²SCAN+rVV10": [-0.03, 1.04, 3.9, 5.7, 6.9], "optB88-vdW": [-0.02, 1.01, 4.2, 5.9, 7.1], "RPBE": [-0.11, 0.88, 5.6, 7.0, 8.1], "bonds_at_the_saddle": "C–H 1.41 Å", "log10_prefactor": 14.8}, {"step": "2 H* → H2*, with no saddle by assumption", "times": "16", "note": "Many starts of H2* fell apart as they relaxed on the learned potential PET-MAD, so the simulation lets it split and rejoin with no saddle, beside any path that has one. DFT didn't test that.", "reaction_energy_eV": {"rev-vdW-DF2": 1.43, "r²SCAN+rVV10": 1.67, "optB88-vdW": 1.3, "RPBE": 1.2}}, {"step": "H2* → H2(g)", "times": "16", "rev-vdW-DF2": [0.04, 0.04, 11.6, 11.5, 11.4], "r²SCAN+rVV10": [0.04, 0.04, 11.7, 11.6, 11.5], "optB88-vdW": [0.05, 0.05, 11.5, 11.4, 11.3], "RPBE": [0.0, 0.0, 12.1, 11.9, 11.8], "log10_prefactor": 11.9}, {"step": "Co* → Co(s)", "note": "r²SCAN+rVV10's energy is left out, since the adatom's borrowed change with spin wouldn't cancel against the solid's own. That functional's simulation still uses it.", "reaction_energy_eV": {"rev-vdW-DF2": -0.96, "optB88-vdW": -0.91, "RPBE": -0.7}}, {"step": "Co(s) + Al* → CoAl(s)", "reaction_energy_eV": {"rev-vdW-DF2": -0.65, "r²SCAN+rVV10": -0.53, "optB88-vdW": -0.62, "RPBE": -0.77}}]}, {"dose": "AlI3", "sum": "AlI3(g) → Al* + 3/2 I2(g)", "steps": [{"step": "AlI3(g) → AlI3*", "rev-vdW-DF2": [-3.56, 0.0, 4.6, 4.6, 4.5], "r²SCAN+rVV10": [-3.9, 0.0, 4.4, 4.6, 4.5], "optB88-vdW": [-3.36, 0.0, 4.6, 4.6, 4.5], "RPBE": [-2.09, 0.0, 4.6, 4.6, 4.5]}, {"step": "AlI3* → AlI* + 2 I*, with no saddle by assumption", "note": "Many starts of AlI3* fell apart as they relaxed on the learned potential PET-MAD, so the simulation lets it split and rejoin with no saddle, beside any path that has one. DFT didn't test that.", "reaction_energy_eV": {"rev-vdW-DF2": -0.66, "r²SCAN+rVV10": -0.79, "optB88-vdW": -0.67, "RPBE": -0.8}}, {"step": "AlI* → Al* + I*", "rev-vdW-DF2": [-0.15, 0.39, 8.2, 8.9, 9.4], "r²SCAN+rVV10": [-0.18, 0.5, 7.0, 7.9, 8.6], "optB88-vdW": [-0.06, 0.44, 7.6, 8.4, 9.0], "RPBE": [0.27, 0.79, 3.9, 5.3, 6.4], "bonds_at_the_saddle": "Al–I 3.96 Å", "log10_prefactor": 12.3}, {"step": "2 I* → I2(g)", "times": "3/2", "note": "No minimum was found for I2*, whose pieces stand for it.", "rev-vdW-DF2": [4.36, 4.36, -30.1, -22.2, -16.6], "r²SCAN+rVV10": [4.88, 4.88, -35.6, -26.7, -20.4], "optB88-vdW": [4.25, 4.25, -28.9, -21.2, -15.7], "RPBE": [3.38, 3.38, -19.7, -13.5, -9.3], "log10_prefactor": 16.2}]}, {"dose": "H2", "sum": "4 CCC* + 18 H2(g) + 4 CN* → 4 C2H4(g) + 4 HCN(g) + 4 CH4(g)", "steps": [{"step": "H2(g) → H2*", "times": "18", "rev-vdW-DF2": [-0.04, 0.0, 5.8, 5.7, 5.7], "r²SCAN+rVV10": [-0.04, 0.0, 5.8, 5.7, 5.7], "optB88-vdW": [-0.05, 0.0, 5.8, 5.7, 5.7], "RPBE": [0.0, 0.0, 5.8, 5.7, 5.7]}, {"step": "H2* → 2 H*, with no saddle by assumption", "times": "18", "note": "Many starts of H2* fell apart as they relaxed on the learned potential PET-MAD, so the simulation lets it split and rejoin with no saddle, beside any path that has one. DFT didn't test that.", "reaction_energy_eV": {"rev-vdW-DF2": -1.43, "r²SCAN+rVV10": -1.67, "optB88-vdW": -1.3, "RPBE": -1.2}}, {"step": "CCC* + H* → CHCC*", "times": "4", "rev-vdW-DF2": [0.13, 0.81, 4.2, 5.8, 6.8], "r²SCAN+rVV10": [0.19, 0.9, 3.3, 5.0, 6.2], "optB88-vdW": [0.05, 0.8, 4.3, 5.9, 6.9], "RPBE": [0.15, 0.84, 4.0, 5.5, 6.6], "bonds_at_the_saddle": "C–H 1.68 Å", "log10_prefactor": 12.9}, {"step": "CHCC* → C2* + CH*", "times": "4", "rev-vdW-DF2": [-0.06, 0.77, 4.9, 6.3, 7.3], "r²SCAN+rVV10": [-0.04, 0.78, 4.9, 6.3, 7.2], "optB88-vdW": [-0.09, 0.81, 4.5, 6.0, 7.0], "RPBE": [-0.08, 0.68, 5.9, 7.2, 8.0], "bonds_at_the_saddle": "C–C 1.98 Å", "log10_prefactor": 13.1}, {"step": "CN* + H* → HCN*", "times": "4", "rev-vdW-DF2": [0.03, 1.0, 2.5, 4.3, 5.7], "r²SCAN+rVV10": [0.03, 1.07, 1.7, 3.7, 5.1], "optB88-vdW": [0.02, 1.03, 2.2, 4.1, 5.4], "RPBE": [0.11, 0.99, 2.5, 4.4, 5.7], "bonds_at_the_saddle": "C–H 1.41 Å", "log10_prefactor": 13.1}, {"step": "HCN* → HCN(g)", "times": "4", "rev-vdW-DF2": [2.29, 2.29, -6.8, -2.6, 0.3], "r²SCAN+rVV10": [2.67, 2.67, -10.8, -5.9, -2.5], "optB88-vdW": [2.17, 2.17, -5.5, -1.6, 1.2], "RPBE": [1.47, 1.47, 1.9, 4.6, 6.4], "log10_prefactor": 17.5}, {"step": "C2* + H* → CHC*", "times": "4", "rev-vdW-DF2": [-0.28, 1.02, 2.3, 4.2, 5.5], "r²SCAN+rVV10": [-0.32, 1.02, 2.3, 4.2, 5.5], "optB88-vdW": [-0.27, 1.8, 3.8, 5.2], "RPBE": [-0.35, 0.99, 2.5, 4.4, 5.7], "bonds_at_the_saddle": "C–H 1.62 Å", "log10_prefactor": 13.1}, {"step": "CHC* + H* → CH2C*", "times": "4", "rev-vdW-DF2": [0.02, 0.92, 3.8, 5.5, 6.7], "r²SCAN+rVV10": [0.06, 0.96, 3.3, 5.1, 6.4], "optB88-vdW": [0.0, 0.95, 3.4, 5.2, 6.5], "RPBE": [-0.16, 0.81, 4.9, 6.4, 7.5], "bonds_at_the_saddle": "C–H 1.48 Å", "log10_prefactor": 13.6}, {"step": "CH2C* + H* → CH2CH*", "times": "4", "rev-vdW-DF2": [0.51, 0.88, 3.4, 5.1, 6.2], "r²SCAN+rVV10": [0.62, 1.01, 2.1, 4.0, 5.3], "optB88-vdW": [0.47, 0.86, 3.6, 5.2, 6.4], "RPBE": [0.46, 0.91, 3.1, 4.8, 6.0], "bonds_at_the_saddle": "C–H 1.58 Å", "log10_prefactor": 12.8}, {"step": "CH2CH* + H* → C2H4*", "times": "4", "rev-vdW-DF2": [0.2, 0.5, 7.4, 8.4, 9.1], "r²SCAN+rVV10": [0.22, 0.52, 7.3, 8.3, 9.0], "optB88-vdW": [0.18, 0.52, 7.3, 8.3, 9.0], "RPBE": [0.16, 0.51, 7.4, 8.3, 9.0], "bonds_at_the_saddle": "C–H 1.70 Å", "log10_prefactor": 12.8}, {"step": "C2H4* → C2H4(g)", "times": "4", "rev-vdW-DF2": [1.4, 1.4, 2.4, 5.0, 6.7], "r²SCAN+rVV10": [1.69, 1.69, -0.7, 2.4, 4.5], "optB88-vdW": [1.25, 1.25, 4.0, 6.3, 7.8], "RPBE": [0.61, 0.61, 10.8, 11.9, 12.6], "log10_prefactor": 17.2}, {"step": "CH* + H* → CH2*", "times": "4", "rev-vdW-DF2": [0.65, 0.69, 5.7, 7.0, 8.0], "r²SCAN+rVV10": [0.65, 0.7, 5.6, 6.9, 7.9], "optB88-vdW": [0.65, 0.71, 5.5, 6.9, 7.9], "RPBE": [0.62, 0.68, 5.8, 7.1, 8.1], "bonds_at_the_saddle": "C–H 1.50 Å", "log10_prefactor": 13.1}, {"step": "CH2* + H* → CH3*", "times": "4", "rev-vdW-DF2": [0.11, 0.5, 6.8, 7.8, 8.6], "r²SCAN+rVV10": [0.19, 0.62, 5.5, 6.8, 7.7], "optB88-vdW": [0.01, 0.44, 7.4, 8.3, 9.0], "RPBE": [0.02, 7.3, 8.2, 8.9], "bonds_at_the_saddle": "C–H 1.72 Å", "log10_prefactor": 12.2}, {"step": "CH3* + H* → CH4*", "times": "4", "rev-vdW-DF2": [0.46, 2.0, 4.1, 5.6], "r²SCAN+rVV10": [0.7, 1.21, 0.3, 2.7, 4.4], "optB88-vdW": [0.29, 1.0, 2.6, 4.6, 6.0], "RPBE": [-0.03, 0.9, 3.7, 5.5, 6.7], "bonds_at_the_saddle": "C–H 1.51 Å", "log10_prefactor": 13.4}, {"step": "CH4* → CH4(g)", "times": "4", "rev-vdW-DF2": [0.12, 0.12, 11.6, 11.6, 11.6], "r²SCAN+rVV10": [0.13, 0.13, 11.5, 11.5, 11.5], "optB88-vdW": [0.15, 0.15, 11.2, 11.3, 11.3], "RPBE": [-0.05, 0.0, 13.0, 13.1, 12.8], "log10_prefactor": 12.6}]}]}, "competing_reactions": {"fastest_steps_of_each_reactant_and_ligand": {"Co(iPr-dad)2*": [{"step": "Co(iPr-dad)2* → Co(CH3CH(CH3)NCHCHNC(CH3)CH3)(iPr-dad)* + H*", "values": "as above"}, {"step": "Co(iPr-dad)2* → Co(iPr-dad)* + iPr-dad*", "note": "Its top is the highest of several saddles.", "rev-vdW-DF2": [-2.15, 0.95, 5.3, 6.9, 8.1], "r²SCAN+rVV10": [-2.1, 0.7, 3.2, 4.9], "optB88-vdW": [-1.92, 0.84, 6.4, 7.8, 8.9], "RPBE": [-2.43, 0.0, 13.0, 13.1, 13.1], "bonds_at_the_saddle": "Co–N 2.71 Å", "log10_prefactor": 15.3}, {"step": "Co(iPr-dad)2* → Co(iPr-dad)2(g)", "rev-vdW-DF2": [2.33, 2.33, -1.5, 2.8, 5.8], "r²SCAN+rVV10": [2.47, 2.47, -3.0, 1.5, 4.7], "optB88-vdW": [2.32, 2.32, -1.3, 2.9, 5.9], "RPBE": [-1.42, 0.0, 13.0, 13.1, 13.1], "log10_prefactor": 23.3}], "AlI3*": [{"step": "AlI3* → AlI* + 2 I*, with no saddle by assumption", "values": "as above"}, {"step": "AlI3* → AlI2* + I*", "rev-vdW-DF2": [-0.5, 0.13, 11.1, 11.3, 11.5], "r²SCAN+rVV10": [-0.61, 0.19, 10.4, 10.7, 11.0], "optB88-vdW": [-0.5, 0.08, 11.5, 11.7, 11.8], "RPBE": [-0.59, 0.11, 11.2, 11.4, 11.6], "bonds_at_the_saddle": "Al–I 3.51 Å", "log10_prefactor": 12.4}, {"step": "AlI3* → AlI3(g)", "rev-vdW-DF2": [3.56, 3.56, -19.5, -13.1, -8.7], "r²SCAN+rVV10": [3.9, 3.9, -23.2, -16.2, -11.2], "optB88-vdW": [3.36, 3.36, -17.4, -11.4, -7.2], "RPBE": [2.09, 2.09, -3.9, -0.3, 2.3], "log10_prefactor": 18.1}], "H2*": [{"step": "H2* → H2(g)", "values": "as above"}, {"step": "H2* → 2 H*", "rev-vdW-DF2": [-1.43, 0.07, 10.5, 10.5, 10.6], "r²SCAN+rVV10": [-1.67, 0.01, 11.1, 11.1, 11.1], "optB88-vdW": [-1.3, 0.08, 10.3, 10.4, 10.5], "RPBE": [-1.2, 0.15, 9.6, 9.8, 10.0], "bonds_at_the_saddle": "H–H 0.76 Å", "log10_prefactor": 11.1}], "iPr-dad*": [{"step": "iPr-dad* → 2 CH3CH(CH3)NCH*", "rev-vdW-DF2": [-0.56, 0.33, 9.9, 10.5, 10.9], "r²SCAN+rVV10": [-0.73, 0.28, 10.5, 11.0, 11.4], "optB88-vdW": [-0.53, 0.36, 9.6, 10.2, 10.7], "RPBE": [-0.71, 0.34, 9.8, 10.4, 10.9], "bonds_at_the_saddle": "C–C 1.79 Å", "log10_prefactor": 13.4}, {"step": "iPr-dad* → CH3CH(CH3)NCHCHNC(CH3)CH3* + H*", "rev-vdW-DF2": [-0.17, 0.62, 7.2, 8.1, 8.8], "r²SCAN+rVV10": [-0.23, 0.59, 7.5, 8.4, 9.0], "optB88-vdW": [-0.04, 0.75, 5.8, 7.0, 7.9], "RPBE": [0.03, 0.81, 5.2, 6.5, 7.4], "bonds_at_the_saddle": "C–H 1.42 Å", "log10_prefactor": 13.6}, {"step": "iPr-dad* → iPr-dad(g)", "rev-vdW-DF2": [3.23, 3.23, -14.1, -8.1, -4.0], "r²SCAN+rVV10": [3.58, 3.58, -17.8, -11.2, -6.6], "optB88-vdW": [3.19, 3.19, -13.6, -7.8, -3.7], "RPBE": [0.92, 0.92, 10.6, 12.2, 13.1], "log10_prefactor": 20.3}]}, "the_precursor_alone": {"about": "One dose and purge of the precursor on the clean face at 400 °C, in rev-vdW-DF2's simulation.", "gases_given_off_less_taken_up_per_nm2": {"H2(g)": 12, "HCN(g)": 1.4, "Co(iPr-dad)2(g)": -0.78}, "left_on_each_nm2": {"CCC*": 3.0, "CN*": 1.7, "Co*": 0.24, "C*": 0.11, "C2*": 0.071}, "one_of_its_routes": "Co(iPr-dad)2(g) → Co(s) + 2 HCN(g) + 4 CCC* + 15 H2(g) + 2 CN*", "steps": [{"step": "Co(iPr-dad)2(g) → Co(iPr-dad)2*", "values": "as above"}, {"step": "Co(iPr-dad)2* → Co(CH3CH(CH3)NCHCHNC(CH3)CH3)(iPr-dad)* + H*", "values": "as above"}, {"step": "Co(CH3CH(CH3)NCHCHNC(CH3)CH3)(iPr-dad)* → Co(iPr-dad)* + CH3CH(CH3)NCHCHNC(CH3)CH3*", "values": "as above"}, {"step": "Co(iPr-dad)* → Co(CH3CH(CH3)NCHCHNC(CH3)CH3)* + H*", "values": "as above"}, {"step": "Co(CH3CH(CH3)NCHCHNC(CH3)CH3)* → Co* + CH3CH(CH3)NCHCHNC(CH3)CH3*", "values": "as above"}, {"step": "CH3CH(CH3)NCHCHNC(CH3)CH3* → CH3CH(CH3)NCHCHNC(CH2)CH3* + H*", "times": "2", "values": "as above"}, {"step": "CH3CH(CH3)NCHCHNC(CH2)CH3* → CH3CH(CH3)NCHCHNC(CH)CH3* + H*", "times": "2", "values": "as above"}, {"step": "CH3CH(CH3)NCHCHNC(CH)CH3* → CH3CH(CH3)NCCHNC(CH)CH3* + H*", "times": "2", "values": "as above"}, {"step": "CH3CH(CH3)NCCHNC(CH)CH3* → CH3CH(CH3)NCCHNC(C)CH3* + H*", "times": "2", "values": "as above"}, {"step": "CH3CH(CH3)NCCHNC(C)CH3* → CH3CH(CH3)NCCHN* + CH3CC*", "times": "2", "values": "as above"}, {"step": "CH3CH(CH3)NCCHN* → CH3C(CH3)NCCHN* + H*", "times": "2", "values": "as above"}, {"step": "CH3C(CH3)NCCHN* → CH3C(CH2)NCCHN* + H*", "times": "2", "values": "as above"}, {"step": "CH3C(CH2)NCCHN* → CH3C(CH)NCCHN* + H*", "times": "2", "values": "as above"}, {"step": "CH3C(CH)NCCHN* → CH3C(C)NCCHN* + H*", "times": "2", "values": "as above"}, {"step": "CH3C(C)NCCHN* → CH3C(C)NC* + HCN*", "times": "2", "values": "as above"}, {"step": "CH3C(C)NC* → CH3CC* + CN*", "times": "2", "values": "as above"}, {"step": "CH3CC* → CH2CC* + H*", "times": "4", "values": "as above"}, {"step": "CH2CC* → CHCC* + H*", "times": "4", "values": "as above"}, {"step": "CHCC* → CCC* + H*", "times": "4", "values": "as above"}, {"step": "HCN* → HCN(g)", "times": "2", "values": "as above"}, {"step": "2 H* → H2*, with no saddle by assumption", "times": "15", "values": "as above"}, {"step": "H2* → H2(g)", "times": "15", "values": "as above"}, {"step": "Co* → Co(s)", "values": "as above"}]}, "by_thermodynamics": {"about": "Each reactant's most favourable overall reaction by itself or with the film, whatever its rate, among the calculated solids and this network's gases, by rev-vdW-DF2's free energy at 300 °C.", "Co(iPr-dad)2": {"reaction": "4 CoAl(s) + Co(iPr-dad)2(g) → 4 AlN(s) + 5 Co(s) + 8 C(s) + 8 CH4(g)", "electronic energy, and free energy at 200, 300 and 400 °C with each gas at 1 bar, in eV": {"rev-vdW-DF2": [-12.35, -17.13, -17.98, -18.8], "r²SCAN+rVV10": [-13.73, -18.5, -19.35, -20.18], "optB88-vdW": [-13.22, -18.0, -18.84, -19.67], "RPBE": [-11.36, -16.14, -16.98, -17.81]}, "agreement": "The functionals agree on the sign at 300 °C, where they differ by up to 2.37 eV, or 13% of its mean size."}, "AlI3": "none", "H2": "none"}, "decomposition_in_the_gas": {"method": "Single points in Gaussian bases in our DFT code, on PBE0-D3(BJ) structures, for the single steps that a search with the learned potential OrbMol-v2 found likeliest. Saddles have transition-state theory's rates, and bonds that break without one a ceiling, from rejoining at every collision. The rates are for 10 Pa of the vapour in 100 Pa of N2, and are forward ones alone, so less is lost where the products rejoin. Surfaces, chains and routes of several steps aren't counted, and can be far faster. Against 5 measured rates of silanes' and aluminium alkyls' eliminations at high pressure, the rates were off by a mean factor of 18.1 in ωB97M-V, 19.8 in PBE0-D3(BJ) and 86.0 in r²SCAN-D4. As free-energy barriers, in ωB97M-V, 8 differences between them of over 0.2 eV (0.68 on average) were 29% off, and 100% had the right sign. So ωB97M-V missed our pass mark (tenfold, with differences under 50% off and 85% right in sign). No transition metal's rate was checked, nor the slowing at low pressure. These rates aren't in the simulation.", "Co(iPr-dad)2": {"fastest_at_400_°C": "Co(iPr-dad)2 → Co(CH3CH(CH3)NCHCHNCHCH3)(iPr-dad) + CH3", "doubts": ["The total lacks Co(iPr-dad)2 → Co(CH3CH(CH3)NCHCHNH)(iPr-dad) + CH3CHCH2, which has no rate but may be faster."], "log10 of a ceiling on the calculated channels' forward rate per second at 200, 300 and 400 °C": {"ωB97M-V": [-4.6, -0.4, 2.6], "PBE0-D3(BJ)": [-3.8, 0.3, 3.2], "r²SCAN-D4": [-2.3, 1.6, 4.3], "ωB97M(2)": [-4.8, -0.5, 2.5]}}, "AlI3": {"fastest_at_400_°C": "AlI3 → AlI2 + I", "log10 of a ceiling on the calculated channels' forward rate per second at 200, 300 and 400 °C": {"ωB97M-V": [-21.0, -15.3, -11.3], "PBE0-D3(BJ)": [-20.9, -15.2, -11.2], "r²SCAN-D4": [-20.4, -14.8, -10.9], "ωB97M(2)": [-22.0, -16.1, -12.0], "CCSD(T)": [-21.9, -16.1, -12.0]}, "notes_on_the_results": {"doubts": ["The splitting of Al2I6 isn't counted as decomposition. In ωB97M-V, 14.1% of the formula units in 10 Pa are single AlI3 at 100 °C, and 100% at 400 °C. The total lacks their reactions with each other, and the oligomers' own channels."]}}, "H2": {"fastest_at_400_°C": "H2 → 2 H", "log10 of a ceiling on the calculated channels' forward rate per second at 200, 300 and 400 °C": {"ωB97M-V": [-39.8, -31.6, -25.8], "PBE0-D3(BJ)": [-38.0, -30.1, -24.5], "r²SCAN-D4": [-39.4, -31.3, -25.6], "ωB97M(2)": [-39.8, -31.6, -25.8], "CCSD(T)": [-40.2, -31.9, -26.1]}}}}, "simulated_growth": {"about": "Simulated every 25 °C. Growth is the metal's atoms a nm² in the last cycle, and counts from 0.15. It's unlimited, as in chemical vapour deposition, if it's over 30 or if a dose of the precursor by itself still deposits over a quarter as much after 200 to 1,900 s of it, on the shared steps, which lack any traps or routes that this cycle's add. That deposit may then still be changing, by tenfold or more. What one reactant deposits otherwise is named at about that share, and etching is a net loss of the metal. Such rates assume an endless supply of gas. Self-limited growth needn't be saturated, since the cycle may clear the residues that stop a reactant by itself. A window is where growth is self-limited, the metal's share of the deposit is within 9 at.% of the film's, the precursor doesn't go on depositing with its residues, and no foreign solid is named. One is named only if it's favoured at the end of every dose (in unlimited growth, of the precursor's), among the elements and the incomplete set of compounds, nearly all binary, that were calculated. The face also has to hold over one atom a nm² of each of its foreign elements, even if only in whole ligands, so a solid may be favoured within a window too. Of several, the one that gains most for each of its atoms is named, though another may be more stable. Wherever growth passed those tests as self-limited, up to five cycles were also run with the precursor's dose 100 times as long, and likewise with that of any co-reactant with Al or Zn. The precursor's part of a deposit is its metal, and that co-reactant's is all the rest. Unless that part was then under 4.5 atoms a nm², or under 7.5 times the usual growth, whole runs followed with the dose 10 and 100 times as long, and one that swings gives its mean. A rise from one length to the next is steep if each usual dose's length adds over 0.15 atoms a nm², and over a quarter of the usual growth. Growth doesn't count as self-limited where that part passes 45 atoms a nm² (80 for the precursor on a metal, with a co-reactant of Si or B, or with one of Al or Zn where the precursor alone deposits under 0.15) with or after a steep rise, even if it then levels off. Where the hundredfold dose gave under 45, but over 13.5 and over 22.5 times the usual growth, a dose 1,000 times as long was run too, which counts only if its own rise is steep. All those runs start from the clean face, which a longer dose can poison sooner, so a rise can be missed. The amounts are given up to 400 °C, and not for the further runs. All four functionals put every checked deposition from a halide, a carbonyl or RuO4 too far uphill, by about half of its enthalpy's mean size, so a lack of growth, or etching, may be false even where they agree.", "doubt": "The precursor's carbon has no sink in the model's main runs, so any that stays shuts the face, and limits the growth by assumption. A lack of deposition by the precursor alone, or a window's upper end, is therefore no sign that it's stable. In the other limit, if its carbon can also become graphite with no barrier, which may be too easy, the precursor alone first goes on depositing at 475 °C in rev-vdW-DF2. Only bare C atoms and chains become graphite, so any other fragments can jam the face, and delay that by over 100 K. Whether rev-vdW-DF2 has a window rests on which adsorbates are assumed to crowd each other.", "rev-vdW-DF2": {"outcomes": {"50 to 325 °C": "no growth of CoAl, with solid AlN favoured", "350 to 375 °C": "self-limited growth, with solid AlN favoured", "400 to 650 °C": "self-limited growth"}, "°C": [100, 150, 200, 250, 300, 350, 400], "Co in a cycle": [0, 0, 0.0099, 0.11, 0.054, 0.32, 0.5], "Al in a cycle": [0, 0, 0.0087, 0.089, 0.054, 0.32, 0.5], "Co from the precursor alone, with no sink for its carbon": [0, 0, 0, 0, 0, 0, 0], "Co from the precursor alone, if its residues can form solids, and its carbon graphite, with no barrier": [0, 0, 0, 0, 0, 0.011, 0.046], "C left in broken ligands by its first dose": [16, 15], "at_325_°C_where_the_cycles_give_no_growth": {"left_on_each_nm2": {"I*": 4.3, "N*": 3.7, "Al*": 0.72, "CN*": 0.27}, "most_limiting_step": "HCN* → HCN(g), in the dose and purge of H2. Its barrier on the bare face is 2.29 eV. Made ten times faster both ways, it raises the growth a few cycles later from 0.13 to 0.54, the most of 33 tried that pile up no residue. Over the last 20 of 200 more cycles the mean growth is 0.55 with that haste, and 0.13 without."}}, "r²SCAN+rVV10": {"outcomes": {"50 to 350 °C": "no growth of CoAl, with solid AlN favoured", "375 °C": "self-limited growth, off the film's composition, with solid AlN favoured", "400 to 500 °C": "self-limited growth, with solid AlN favoured", "525 to 625 °C": "self-limited growth", "650 °C": "no growth of CoAl"}, "°C": [100, 150, 200, 250, 300, 350, 400], "Co in a cycle": [0, 0, 0.0063, 0.02, 0.044, 0.15], "Al in a cycle": [0, 0, 0, 0, 0, 0.034, 0.21], "Co from the precursor alone, with no sink for its carbon": [0, 0.0096, 0, 0, 0, 0, 0], "Co from the precursor alone, if its residues can form solids, and its carbon graphite, with no barrier": [0, 0.012, 0, 0, 0, 0, 0], "C left in broken ligands by its first dose": [15, 15, 12], "at_350_°C_where_the_cycles_give_no_growth": {"left_on_each_nm2": {"I*": 4.4, "N*": 3.5, "H*": 0.2, "CN*": 0.053}, "most_limiting_step": "NH2* + H* → NH3*, in the dose and purge of H2. Its barrier on the bare face is 1.41 eV. Made ten times faster both ways, it raises the growth a few cycles later from 0.15 to 0.47, the most of 33 tried that pile up no residue. Over the last 20 of 200 more cycles the mean growth is 0.47 with that haste, and 0.15 without."}}, "optB88-vdW": {"outcomes": {"50 to 225 °C": "no growth of CoAl, with solid AlN favoured", "250 to 325 °C": "self-limited growth, off the film's composition, with solid AlN favoured", "350 to 375 °C": "self-limited growth, with solid AlN favoured", "400 to 575 °C": "self-limited growth", "600 to 625 °C": "self-limited growth, off the film's composition", "650 °C": "etching"}, "°C": [100, 150, 200, 250, 300, 350, 400], "Co in a cycle": [0, 0, 0.04, 0.32, 0.31, 0.53, 0.56], "Al in a cycle": [0, 0, 0, 0.014, 0.11, 0.51, 0.56], "Co from the precursor alone, with no sink for its carbon": [0, 0, 0, 0, 0, 0, 0], "Co from the precursor alone, if its residues can form solids, and its carbon graphite, with no barrier": [0, 0, 0, 0, 0, 0.025, 0.12], "still_changing_in_the_last_cycle": "125 °C", "C left in broken ligands by its first dose": [15, 16, 16], "at_225_°C_where_the_cycles_give_no_growth": {"left_on_each_nm2": {"I*": 4.4, "NH*": 4.1, "N*": 2.1, "H*": 0.51}, "most_limiting_step": "H* + N* → NH*, in the dose and purge of H2. Its barrier on the bare face is 1.55 eV. Made ten times faster both ways, it raises the growth a few cycles later from 0.14 to 0.33, the most of 30 tried that pile up no residue. Over the last 20 of 200 more cycles the mean growth is 0.33 with that haste, and 0.14 without."}}, "RPBE": {"outcomes": {"50 to 425 °C": "no growth of CoAl", "450 to 500 °C": "etching", "525 to 650 °C": "etching; a dose converts or removes nearly all of the main solid within reach, so the amounts may depend on that assumed depth"}, "°C": [100, 150, 200, 250, 300, 350, 400], "Co in a cycle": [0, 0, 0, 0, 0, 0, -0.028], "Al in a cycle": [0, 0, 0, 0, 0, 0, -0.028], "Co from the precursor alone, with no sink for its carbon": [0, 0, 0, 0, 0, 0, 0], "Co from the precursor alone, if its residues can form solids, and its carbon graphite, with no barrier": [0, 0, 0, 0, 0, 0, 0], "C left in broken ligands by its first dose": [0, 0, 0, 0, 0, 0, 0], "at_400_°C_where_the_cycles_give_no_growth": {"left_on_each_nm2": {"I*": 4.4, "Co*": 0.33}}}, "rev-vdW-DF2, if every adsorbate crowds every other": {"50 to 100 °C": "no growth of CoAl", "125 °C": "no growth of CoAl, with solid AlN favoured", "150 to 550 °C": "no growth of CoAl", "575 to 650 °C": "self-limited growth"}, "rev-vdW-DF2, if a metal atom can join or leave the film with one halogen, as at a kink": {"50 to 325 °C": "no growth of CoAl, with solid AlN favoured", "350 to 375 °C": "self-limited growth, with solid AlN favoured", "400 to 650 °C": "self-limited growth"}}, "one_simulated_cycle": {"about": "Cycle 15 of rev-vdW-DF2's simulation at 400 °C, on each nm². Only the largest amounts are given.", "doses": [{"dose": "Co(iPr-dad)2", "gases_given_off_less_taken_up": {"H2(g)": 7.9, "Co(iPr-dad)2(g)": -0.5, "HCN(g)": 0.1}, "left_after_its_purge": {"I*": 4.4, "CN*": 2.4, "CCC*": 1.7, "N*": 0.39, "Al*": 0.33, "C*": 0.13}, "change_in_solids": {"CoAl(s)": 0.5}}, {"dose": "AlI3", "gases_given_off_less_taken_up": {"I2(g)": 1.2, "AlI3(g)": -0.97, "AlI(g)": 0.48, "I(g)": 0.11}, "left_after_its_purge": {"I*": 4.4, "CN*": 2.7, "CCC*": 1.6, "Al*": 0.8, "C*": 0.21, "N*": 0.081}, "change_in_solids": {}}, {"dose": "H2", "gases_given_off_less_taken_up": {"H2(g)": -11, "CH4(g)": 3.6, "HCN(g)": 1.9, "C2H4(g)": 1.0, "CH3CHCH2(g)": 0.11, "NH3(g)": 0.021, "HI(g)": 0.021}, "left_after_its_purge": {"I*": 4.4, "N*": 0.93, "Al*": 0.83}, "change_in_solids": {}}]}, "simulated_window_up_to_400_°C": {"rev-vdW-DF2": "400 °C", "r²SCAN+rVV10": "none", "optB88-vdW": "400 °C", "RPBE": "none", "agreement": "The functionals disagree on whether there is one.", "rev-vdW-DF2, if every adsorbate crowds every other": "none", "rev-vdW-DF2, if a metal atom can join or leave the film with one halogen, as at a kink": "400 °C", "what the precursor's own deposition leaves of each window if its carbon can also become graphite with no barrier": {"rev-vdW-DF2": "400 °C", "optB88-vdW": "400 °C"}, "caveat": "Within rev-vdW-DF2's window, a long dose of the precursor by itself favours solid C. It might go on decomposing on that solid, which the model can't show, so a real window may end far lower.", "solids_within_a_cycle": "At 400 °C rev-vdW-DF2 favours solid AlN after Co(iPr-dad)2, by 0.91 eV an atom; and AlN after AlI3, by 0.83 eV an atom. The model keeps such atoms on top, for another dose to remove, so a real film may be less pure, or that solid.", "self-limited growth, without the window's other conditions": {"rev-vdW-DF2": "350 to 400 °C", "r²SCAN+rVV10": "375 to 400 °C", "optB88-vdW": "250 to 400 °C", "RPBE": "none"}}}